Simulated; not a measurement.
{"formula": "Rh5Ir", "space_group": "Amm2", "property": "orbital make-up of the electronic states", "method": {"name": "r²SCAN, with Löwdin's projections of the states", "program": "our DFT code", "known_error": "In our tests on 61 crystals, our DFT code and VASP agreed within 0.05 eV on a centre and 1 point on a share nine times in ten, but another choice of orbitals often changes a share by 10 to 60% of itself, and typically moves a centre by 0.1 eV, or by 0.3 for an early metal's d and 0.7 for a metal's p."}, "notes": ["Our DFT code projects the states on free atoms' orbitals, made orthogonal by Löwdin's method, and our own script averages over energy, so counts and shares are approximate.", "A shell's centre is the mean energy of the middle 80% of its filled states, over all its element's atoms, and its marks are the means around their 10% and 90% points. Its count includes its share of the bonds, so a formally empty shell has one too.", "Energies are from the Fermi level, and states are counted down to −12 eV. A shell may have gaps between its marks, so its centre is a mean and needn't be a level. Weight in a distant band can pull a mark far out, and the centre too.", "Densities of states are of both spins, and are converged to about 5%, except beside narrow peaks and in dips. Those at the Fermi level are averaged over about 0.1 eV, so beside a steep edge they take in its tail.", "The rest of the states lies in shells that aren't named, such as most elements' outer s, or in no orbital, as between the atoms. Most metals' empty p shells aren't projected on, so their neighbours' counts and shares take in part of that weight.", "These states are calculated without spin–orbit coupling, which would split Ir 5d."], "caution": "The crystal's structure or ground state is in some doubt; see the notes after the results.", "values": {"filled_shells": {"Rh 4d": {"electrons_per_atom": 8.1, "centre_eV": -3.28, "lower_mark_eV": -5.8, "upper_mark_eV": -0.7}, "Ir 5d": {"electrons_per_atom": 7.8, "centre_eV": -3.87, "lower_mark_eV": -6.3, "upper_mark_eV": -0.9}}, "states_at_the_fermi_level_per_eV_per_atom": 1.49, "mean_states_per_eV_per_atom_in_ranges_from_the_fermi_level": {"−1.5 to 0 eV": 1.06, "−0.3 to 0 eV": 1.34, "0 to 0.3 eV": 1.85, "0 to 1.5 eV": 1.09}, "shares_at_the_fermi_level_percent": {"Rh 4d": 82, "Ir 5d": 15, "the rest": 4}, "states_at_the_fermi_level_per_eV_per_atom_of_its_element": {"Rh 4d": 1.47, "Ir 5d": 1.3}}, "structure": {"cell": {"a": 4.362, "b": 2.707, "c": 14.065}, "sites": [["Rh", "2a", 0, 0, 0], ["Rh", "2a", 0, 0, 0.3326], ["Rh", "2a", 0, 0, 0.6651], ["Rh", "2b", 0.5, 0, 0.111], ["Rh", "2b", 0.5, 0, 0.4428], ["Ir", "2b", 0.5, 0, 0.777]], "relaxed_in": "r²SCAN", "starting_structure": "a calculated one from the Alexandria database"}, "ground_state": {"method": "r²SCAN", "program": "our DFT code", "energy_above_hull_meV_per_atom": 54, "magnetic_order": "none"}, "notes_on_the_results": {"notes": ["Within 1.5 eV of the Fermi level the density of states, per eV and atom and averaged over about 0.1 eV, is highest (2.10) at +0.30 eV. It stays above half of that from −0.42 to +0.78 eV. Within 1.5 eV of the Fermi level it is lowest (0.23) at +1.45 eV.", "The remaining notes are on the crystal's structure and ground state.", "Another structure of this formula, one from Alexandria in space group Cmmm, lies 50 meV per atom below the crystal."]}, "run_times": {"this_property": ["Our DFT code, r²SCAN single point with density of states (6 atoms, 1,352 k-points, 9,375-point k-mesh for the density of states): 2.0 min on 16 vCPUs (Intel Xeon)."]}}